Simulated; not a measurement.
{"what": "Modifying a surface, as before an etch: added Br, on bare Ru(10-10)", "coverage": "8 Br atoms in the cell, which is 8.7 per nm², or 1 for each (1×1) cell of the unreconstructed face", "series": "The coverage changes, through 1, 2, 4, 6, 8, 12 and 16 in the cell.", "method": "Plane-wave PAW DFT in our DFT code, with a smooth cutoff centred on 570 eV, a shifted 3×4 mesh, a dipole correction, and Gaussian smearing of 0.2 eV, extrapolated to zero. Slabs and gases were relaxed in r²SCAN+rVV10. RPBE and rev-vdW-DF2 are single points on the r²SCAN+rVV10 structures and lattice, and of those only rev-vdW-DF2 has dispersion. The cell keeps the untreated lattice, so a modified layer can be strained. Energies have no zero-point, thermal or spin–orbit terms, and none is a barrier. Each slab's energy had a search for lower electronic states, spin-polarised ones included. Each gas is the lowest of a few shapes, in each functional's own lowest spin, which needn't be the measured ground state.", "starting_surface": "Ru₆₄, over 91.7 Å². The slab was cut from the bulk crystal, with 8 atomic layers. The lowest 2 are held at the bulk's places.", "search": "Basin hopping with short anneals, on the learned potentials PET-MAD-XS and PET-MAD-S (1.6), which have no spin, tried 16,128 structures, with the added atoms on the surface, in its bonds and beneath it. The lowest structures at a lower coverage (repeated at other sites), at a neighbouring coverage (after a further search) and with other added elements were also tried here, first on a learned potential. The surface's own atoms could move, but none was added or lost. A structure didn't count if a molecule had come off, if two like added atoms had bonded, if one lay among the held atoms, or if it stood over 6 Å above the starting top. DFT calculated 12 of them and relaxed 2, with PET-MAD-S choosing the optimiser's steps. The lowest in this cell needn't be the real surface's form, nor one that it can reach.", "known_errors": "This kind's check against measurements passed for structures, and missed for energies and levels. In r²SCAN+rVV10, 25 bond lengths of adatoms on metals, Si and Ge were off by a mean 1.3% (0.03 Å), and the commonest site was right in all 30 layers, though for I on Ni(100) the lowest structure was a rebuilt one, and not the measured overlayer. It overbound H, O, Cl and I on metals by a mean 12% of the bond to the free atom (0.41 eV in 14 cases, against a mark of 8%), and by 28% in the four with a halogen. On those 14, rev-vdW-DF2 erred by 12% and RPBE by 5%. They take the lowest calculated coverage, which can be below the measured one. In r²SCAN+rVV10, eight changes of a work function, ionisation energy or electron affinity were off by a mean 38% (0.51 eV, against a mark of 25%), and 11 of 12 measured signs were right. The largest error was 87% (2.6 eV), for O on diamond, where the search found a rebuilt layer that the real surface needn't have. Against nine measured enthalpies of reactions among main-group gases, the bare electronic energies were off by a mean 2% (0.16 eV) in r²SCAN+rVV10, 8% in RPBE, 5% in rev-vdW-DF2 and 2% in HSE06. Against four of tungsten's fluorides, which also lack spin–orbit coupling, r²SCAN+rVV10 overbound by a mean 7% (0.9 eV). Removal energies haven't been checked against measurements, and aren't etch rates. They can jump by several eV between coverages, with how well the hole heals. Of about 1,600 whose remaining atoms another calculation also reached, a fifth were over 10% lower with the rest in its lowest known form. RPBE's removal energies can be far below the others'. In one test each on Si, TiN and HfO₂, relaxing the slabs in RPBE at its own volume raised them by 1, 5 and 19% (up to 0.65 eV), which closed under a fifth of that difference. A second search, twice as hard and from another seed, ended over 0.05 eV a cell above or below the first in 3 of 78 plain overlayers, and in 33 of 76 rebuilt layers. Those 33 differed by a median 3% of the mean reaction energy (0.04 eV), and four by over 10%. On the same structures and one k-point, VASP differed from our DFT code by a mean 0.7% in both 173 reaction energies (0.01 eV) and 100 removal energies (0.03 eV).", "doubts": ["Some of these results are doubtful; see the notes after them."], "lowest_structure_in_r²SCAN+rVV10": "The added atoms lie on the surface, and break none of its back bonds.", "reaction_energies_eV (negative is downhill)": [{"reaction": "1/2 Br₂(g) → Br(surface)", "mean_from_the_starting_surface": {"r²SCAN+rVV10": -2.39, "RPBE": -1.52, "rev-vdW-DF2": -2.16}, "methods_on_its_sign": "they agree", "mean_from_6_to_8_in_the_cell": {"r²SCAN+rVV10": -1.91, "RPBE": -0.85, "rev-vdW-DF2": -1.7}}, {"reaction": "Br(g) → Br(surface)", "mean_from_the_starting_surface": {"r²SCAN+rVV10": -3.56, "RPBE": -2.63, "rev-vdW-DF2": -3.4}, "methods_on_its_sign": "they agree"}, {"reaction": "HBr(g) → Br(surface) + 1/2 H₂(g)", "mean_from_the_starting_surface": {"r²SCAN+rVV10": -1.87, "RPBE": -1.04, "rev-vdW-DF2": -1.72}, "methods_on_its_sign": "they agree"}], "taking_off_an_atom": {"about": "The energy to take one atom of the surface into the gas, alone or with ligands from within 5 Å. PET-MAD-S ranked up to 12 unlike atoms that have enough within that reach, mostly with only their own and the nearest others, and DFT relaxed what the easiest of those left behind. That had no further search, so each value is an upper bound on its reaction's energy in this cell. A lone atom was taken from a modified site. Bonds and moves are net changes, since a like atom can drop into the hole. Only these products were tried.", "from_this_surface": [{"leaves_as": "Ru(g)", "its_unpaired_electrons_in_r²SCAN+rVV10": 4, "energy_eV": {"r²SCAN+rVV10": 7.39, "RPBE": 6.46, "rev-vdW-DF2": 7.82}, "methods_on_the_sign": "they agree", "bonds_cut": {"Ru–Ru": 8, "Ru–Br": 2}, "atoms_tried": 2, "largest_move_of_the_rest_Å": 0.23, "doubts": ["Some of these results are doubtful; see the notes after them."], "notes_on_the_results": {"doubts": ["It's magnetic in r²SCAN+rVV10 (7.0 μB over all atoms) but hardly or not at all in RPBE, so that may be r²SCAN's known excess of magnetism.", "In r²SCAN+rVV10 the program warned of: unconfirmed state.", "In RPBE the program warned of: unconfirmed state.", "In rev-vdW-DF2 the program warned of: unconfirmed state."]}}, {"leaves_as": "RuBr₃(g)", "its_unpaired_electrons_in_r²SCAN+rVV10": 3, "energy_eV": {"r²SCAN+rVV10": 7.68, "RPBE": 4.44, "rev-vdW-DF2": 7.54}, "methods_on_the_sign": "they agree", "bonds_cut": {"Ru–Ru": 8, "Ru–Br": 7}, "its_ligands": "It had 2 of its 3 ligands, and took 1 from other atoms.", "atoms_tried": 2, "largest_move_of_the_rest_Å": 0.54, "doubts": ["Some of these results are doubtful; see the notes after them."], "notes_on_the_results": {"doubts": ["It's magnetic in r²SCAN+rVV10 (10.1 μB over all atoms) but hardly or not at all in RPBE, so that may be r²SCAN's known excess of magnetism."]}}, {"leaves_as": "RuBr₄(g)", "its_unpaired_electrons_in_r²SCAN+rVV10": 4, "energy_eV": {"r²SCAN+rVV10": 9.03, "RPBE": 5.01, "rev-vdW-DF2": 8.35}, "methods_on_the_sign": "they agree", "bonds_cut": {"Ru–Ru": 8, "Ru–Br": 10}, "its_ligands": "It had 2 of its 4 ligands, and took 2 from other atoms.", "atoms_tried": 2, "largest_move_of_the_rest_Å": 0.22, "doubts": ["Some of these results are doubtful; see the notes after them."], "with_the_rest_in_its_lowest_known_form": {"about": "Another calculation reached a lower structure of the remaining atoms, by taking Ru off the surface with added Br (4 in the cell), in another structure of that surface. Getting there from this one may take several hops, which weren't calculated, or only another order of the spins.", "energy_eV": {"r²SCAN+rVV10": 8.3, "RPBE": 3.95, "rev-vdW-DF2": 7.64}, "doubts": ["Some of these results are doubtful; see the notes after them."], "notes_on_the_results": {"doubts": ["It's magnetic in r²SCAN+rVV10 (12.4 μB over all atoms) but hardly or not at all in RPBE, so that may be r²SCAN's known excess of magnetism.", "In r²SCAN+rVV10 the program warned of: unconfirmed state.", "In RPBE the program warned of: unconfirmed state.", "In rev-vdW-DF2 the program warned of: unconfirmed state."]}}, "notes_on_the_results": {"doubts": ["It's magnetic in r²SCAN+rVV10 (11.0 μB over all atoms) but hardly or not at all in RPBE, so that may be r²SCAN's known excess of magnetism.", "In r²SCAN+rVV10 the program warned of: unconfirmed state.", "In RPBE the program warned of: unconfirmed state.", "In rev-vdW-DF2 the program warned of: unconfirmed state."]}}], "from_the_starting_surface": [{"leaves_as": "Ru(g)", "its_unpaired_electrons_in_r²SCAN+rVV10": 4, "energy_eV": {"r²SCAN+rVV10": 7.91, "RPBE": 6.92, "rev-vdW-DF2": 8.22}, "methods_on_the_sign": "they agree", "bonds_cut": {"Ru–Ru": 8}, "atoms_tried": 3, "largest_move_of_the_rest_Å": 0.07, "doubts": ["Some of these results are doubtful; see the notes after them."], "notes_on_the_results": {"doubts": ["It's magnetic in r²SCAN+rVV10 (13.0 μB over all atoms) but hardly or not at all in RPBE, so that may be r²SCAN's known excess of magnetism.", "In r²SCAN+rVV10 the program warned of: unconfirmed state.", "In RPBE the program warned of: unconfirmed state.", "In rev-vdW-DF2 the program warned of: unconfirmed state."]}}]}, "the_modified_layer": {"about": "All in r²SCAN+rVV10, as means over each group. For the surface's own atoms, two numbers are the values before and after the modification. Bonds are judged by distance. A back bond joins two of the starting surface's atoms, other than H and terminal groups, and counts as broken once it's 25% longer or another atom has gone into it. ICOHP (more negative for a stronger covalent bond, and not a bond energy) and the bond order ICOBI come from our DFT code's own, still provisional projection, and compare only between bonds of the same elements. Bader's charges are left out where their basins are in doubt. Löwdin's depend on the projection, and show only trends.", "added_atoms": [{"atoms": "8 Br, bonded to 3 Ru", "height_over_those_Å": 2.07, "Bader_charge_e": -0.35, "Löwdin_charge_e": -0.16, "Br–Ru": {"length_Å": 2.616, "range_Å": [2.55, 2.75], "ICOHP_eV": -1.66, "ICOBI": 0.26}}], "lowest_and_highest_added_atom_over_the_starting_top_Å": [1.87, 1.88], "mean_distance_to_the_nearest_like_added_atom_Å": {"Br": 3.31}, "the_surface's_atoms": [{"atoms": "8 Ru, bonded to 1 Br of the added atoms", "rise_Å": -0.02, "Bader_charge_e": [-0.03, 0.11], "change_of_Löwdin_charge_e": 0.11, "back_bonds_an_atom": {"before": 10.0, "kept": 10.0}, "kept_back_bonds": {"to": "Ru", "length_Å": [2.642, 2.643], "ICOHP_eV": [-1.56, -1.54], "ICOBI": [0.337, 0.325]}}, {"atoms": "8 Ru, bonded to 2 Br of the added atoms", "rise_Å": 0.06, "Bader_charge_e": [-0.04, 0.17], "change_of_Löwdin_charge_e": 0.09, "size_of_the_Hirshfeld_moment_μB": [0.75, 0], "back_bonds_an_atom": {"before": 8.0, "kept": 8.0}, "kept_back_bonds": {"to": "Ru", "length_Å": [2.627, 2.651], "ICOHP_eV": [-1.64, -1.5], "ICOBI": [0.386, 0.338]}}], "broken_back_bonds_in_the_cell": 0, "the_cell's_net_and_summed_absolute_moments_μB": {"before": [-0.0, 13.8], "after": [-0.0, 7.0], "note": "6.5 of that last sum lies on the held atoms at the slab's back, and not in the modified layer."}}, "levels_eV": {"work_function_before_and_after": {"r²SCAN+rVV10": [4.86, 4.54], "RPBE": [4.57, 4.26], "rev-vdW-DF2": [5.01, 4.59]}, "its_change": {"r²SCAN+rVV10": -0.32, "RPBE": -0.31, "rev-vdW-DF2": -0.43}}, "other_structures": {"others_that_r²SCAN+rVV10_relaxed_to_within_0.01_to_0.2_eV_a_cell": 0, "some_with_other_sites_or_bonds (which needn't be the next lowest)": [{"r²SCAN+rVV10_energy_above_this_one_eV_a_cell": 1.76, "added_atoms": "4 Br bonded to 2 Ru; 3 Br bonded to 3 Ru; 1 Br bonded to 1 Ru. Broken bonds of the surface's own: 6. New ones: 2."}]}, "structure": {"about": "Relaxed in r²SCAN+rVV10, in Cartesian Å, and without its 32 deepest atoms.", "cell": [[10.788, 0.0, 0.0], [0.0, 8.504, 0.0], [0.0, 0.0, 27.0]], "added": ["Br 9.44 0.11 11.52", "Br 4.05 4.36 11.52", "Br 9.44 4.36 11.52", "Br 4.05 0.11 11.52", "Br 1.35 6.27 11.51", "Br 6.74 2.02 11.51", "Br 6.74 6.27 11.51", "Br 1.35 2.02 11.51"], "others": ["Ru 8.09 7.44 9.69", "Ru 10.79 7.44 9.69", "Ru 5.39 3.19 9.69", "Ru 8.09 3.19 9.69", "Ru 2.70 7.44 9.69", "Ru 2.70 3.19 9.69", "Ru 10.79 3.19 9.69", "Ru 5.39 7.44 9.69", "Ru 6.74 5.33 8.94", "Ru 1.35 1.07 8.94", "Ru 6.74 1.07 8.94", "Ru 1.35 5.33 8.94", "Ru 9.44 5.30 8.94", "Ru 4.05 1.05 8.94", "Ru 9.44 1.05 8.94", "Ru 4.05 5.30 8.94", "Ru 6.74 3.20 7.41", "Ru 1.35 7.45 7.41", "Ru 6.74 7.45 7.41", "Ru 9.44 3.18 7.41", "Ru 9.44 7.43 7.41", "Ru 1.35 3.20 7.41", "Ru 4.05 3.18 7.41", "Ru 4.05 7.43 7.41", "Ru 5.39 1.06 6.66", "Ru 5.39 5.31 6.66", "Ru 8.09 1.06 6.66", "Ru 8.09 5.31 6.66", "Ru 10.79 5.31 6.66", "Ru 10.79 1.06 6.66", "Ru 2.70 5.31 6.66", "Ru 2.70 1.06 6.66"]}, "notes_on_the_results": {"doubts": ["It's magnetic in r²SCAN+rVV10 (7.0 μB over all atoms) but hardly or not at all in RPBE, so that may be r²SCAN's known excess of magnetism.", "Of the starting surface: It's magnetic in r²SCAN+rVV10 (13.8 μB over all atoms) but hardly or not at all in RPBE, so that may be r²SCAN's known excess of magnetism."]}, "run_times": ["r²SCAN+rVV10 relaxation of the starting surface in our DFT code, with other functionals' single points (64 atoms): 5,924 s on 16 vCPUs (AMD EPYC).", "r²SCAN+rVV10 relaxations of a gas in our DFT code, with other functionals' single points, 7 runs (1 to 5 atoms): 29 to 2,748 s each on 8 vCPUs (AMD EPYC).", "relaxations with the treatment undone, on the learned potential PET-MAD-S (1.6): 27 s on 32 vCPUs (AMD EPYC 9755).", "r²SCAN+rVV10 relaxations of the surfaces that products leave behind, in our DFT code, with other functionals' single points, 2 runs (63 to 71 atoms): 2,002 to 7,286 s each on 32 vCPUs (AMD EPYC).", "basin hopping on the learned potentials PET-MAD-XS and PET-MAD-S (1.6), 3 runs (72 atoms): 743 to 1,470 s each on 16 vCPUs (AMD EPYC, Intel Xeon).", "r²SCAN+rVV10 relaxations of a coverage's candidates in our DFT code, with other functionals' single points (72 atoms): 7,039 s on 32 vCPUs (Intel Xeon).", "relaxations with a learned potential, and not DFT, 3 runs (72 atoms): 1 s each on one shared H100."]}